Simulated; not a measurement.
{"what": "the Si 2p XPS line, atom by atom", "series": ["the Si 2p line in this stack, by the atom's bonds and depth, with typical atoms of the commonest and the most unlike bondings", "the core lines of amorphous SiO₂ between electrodes, by the electrode", "the Si 2p line of Si in each bonding at an interface, from that of the amorphous SiO₂ there, by the stack"], "stack": "amorphous SiO₂ between W(110) electrodes with 1.8 more O per nm²", "model": "The clean cell has 210 atoms and an area of 114 Å², with sides of 10.4 and 11.0 Å. It repeats the electrode and the oxide with no vacuum, so it's a shorted capacitor with two interfaces, whose outer planes of metal are 19.6 Å apart. The electrode is 5 atomic planes of bcc W(110). It has r²SCAN's lattice. The oxide has 2 O atoms beyond its formula for each interface. The learned potential PET-MAD melted the oxide and cooled it over 19 ps to its bulk's density, with springs that kept the electrode whole, the silica fully bonded and the layers from mixing. r²SCAN took the lowest of 2 such stacks, tried 28 local disturbances on it (none of the last round lowered it by over 0.06 eV), and relaxed its atoms and period. It is one model, and a real interface has many structures. A barrier comes from a straight line through the oxide's inner potentials, extended towards the metal, though in a glass they can bend. ", "method": "XPS binding energies by ΔSCF in VASP 6.6.1, with plane waves to 420 eV and PAW potentials, in the meta-GGA r²SCAN, the meta-GGA LAK and the GGA PBEsol, each self-consistent. A binding energy is the total energy with one core electron taken from one atom, less the ground state's, with the atoms held. The valence electrons relax about the hole. The hole is spherical and has no spin, and the other core electrons are frozen, so there are no multiplets, spin–orbit splittings, satellites or widths. The structures were relaxed beforehand in our DFT code's r²SCAN. The runs have the one k-point (¼, ¼, 0), 0.2 eV of Gaussian smearing and no spin. The electron goes to the Fermi level, so the cell stays neutral. The hole's periodic images are removed by this study's own model of a Gaussian charge between grounded plates, with the oxide's calculated optical permittivity. The metal's electrons screen the hole, partly on its own atom, whose gain is counted in the bands within about 1 eV of the Fermi level. Holes are made only in the metal and within about 5.5 Å of it, since in so small a cell a further one and its images can pull the oxide's conduction band down to the Fermi level. The PAW files are O, Si_GW and W_sv_GW. Where mixing didn't settle, a run went on by direct minimisation, and any error from FEXCP is that first try's.", "known_errors": "Against measurements, this study's HSE06 values (r²SCAN's at metals) were off on average by 0.32 eV (28.4%) in 55 shifts of atoms at interfaces or defects (with the right sign in 50 of the 51 of 0.3 eV or more), 0.33 eV (12.1%) in 16 shifts between layers (with the right sign in 16 of the 16 of 0.3 eV or more) and 0.42 eV (42% of a typical shift of 1 eV) in 38 lines counted from another element's or from a metal's Fermi level. Our marks are 25% with nine right signs in ten for each of the first two groups, and 0.5 eV for the third. By those, the first misses. Without GeO₂'s values, whose miss led us to change Ge's PAW file, the first group was 0.29 eV (26.6%) off, and the first misses. 49 more measured values have no calculated one. A measured peak's assignment to a bonding is itself often inferred, and some were measured on another shell, as Ga's and Ge's 3d. Of the shifts in the first two groups, Si's 36 were 0.20 eV (10.8%) off. As a test of the frozen core, HSE06's shifts between gas molecules were set against all-electron ΔSCF in PySCF: Si 2p was, on average over 5 shifts, 0.26 eV (12%) too large. The oxide's binding energies include this model's interface dipole, and are probably too high: against 18 measurements, such stacks' barriers for electrons in our DFT code's HSE06 were 0.8 eV off on average (25%) with oxidised interfaces and 1.3 eV (42%) with stoichiometric ones, mostly too low. In r²SCAN, in two stacks on Ru, a 4 × 4 mesh of k-points lowered the metal's line by 0.12 to 0.13 eV, which can be most of a metal atom's shift, and six of the oxide's by up to 0.06 eV (6% of a shift of 1 eV). In four stacks, twice the area moved eight of the oxide's lines by −0.07 to +0.12 eV. It raised most those whose hole draws part of an electron into the oxide, as happens where the barrier is low. ", "conventions": "A shift is positive where the binding energy is higher, and counts from a layer's mean line in the clean stack: Si 2p from that of the amorphous SiO₂. A mean line is that of the layer's regular inner atoms, with their mean initial state and the mean screening of up to three of them. In the oxide they are those 3 to 5.5 Å from the metal, which screens them more than it would a thick film, and so unevenly that this zero is uncertain by a few tenths of an eV. A shift's initial-state part is that of the core's Kohn–Sham level in the ground state, and its final-state part is the rest, which comes from how the hole is screened. Each binding energy is calculated as a difference from the same line in a gas, and put on an absolute scale by the measured Si 2p at 107.3 eV in SiH₄ (as given in Ozaki, arXiv:1607.05544, 2016). A shift uses no measured value. Bader charges are our DFT code's, in r²SCAN, without the hole. Atoms keep their numbers in the clean stack. A depth counts from the plane that divides two layers, which an interface's own atoms can lie on either side of.", "mean_lines": [{"line": "Si 2p", "layer": "amorphous SiO₂", "inner_atoms": 14, "of_which_a_hole_counts_in_the_mean": 3, "shift_eV": "the zero", "part of the line that is screening by the other layers, in the continuum model, eV": -0.77}], "atoms_with_a_hole": [{"atom": "Si143", "place": "2.0 Å into the amorphous SiO₂ from the electrode's outer plane at interface 1", "bonds_angstrom": {"O204": 1.679, "O155": 1.696, "Si183": 2.393, "W65": 2.517, "W68": 2.744}, "bader_charge": 1.68, "Si 2p shift, eV": {"r²SCAN": -2.26, "LAK": -2.32, "PBEsol": -2.05}, "parts_of_PBEsol's_shift_eV": {"initial_state": -0.69, "final_state": -1.36}, "Si 2p binding energy from the Fermi level, eV": {"r²SCAN": 101.08, "LAK": 101.19, "PBEsol": 101.08}, "its_gain_of_electrons_with_the_hole_in_r²SCAN": 0.05}, {"atom": "Si183", "place": "2.6 Å into the amorphous SiO₂ from the electrode's outer plane at interface 1", "bonds_angstrom": {"O104": 1.612, "O92": 1.627, "O109": 1.686, "Si143": 2.393}, "bader_charge": 2.17, "Si 2p shift, eV": {"r²SCAN": -1.26, "LAK": -1.29, "PBEsol": -1.14}, "parts_of_PBEsol's_shift_eV": {"initial_state": -0.19, "final_state": -0.95}, "Si 2p binding energy from the Fermi level, eV": {"r²SCAN": 102.08, "LAK": 102.22, "PBEsol": 101.99}, "its_gain_of_electrons_with_the_hole_in_r²SCAN": 0.07}, {"atom": "Si107", "place": "3.0 Å into the amorphous SiO₂ from the electrode's outer plane at interface 1", "bonds_angstrom": {"O90": 1.588, "O83": 1.593, "O108": 1.607, "O146": 1.658}, "bader_charge": 3.36, "parts_of_PBEsol's_shift_eV": {"initial_state": 0.16, "final_state": -0.03}, "Si 2p binding energy from the Fermi level, eV": {"r²SCAN": 103.45, "LAK": 103.63, "PBEsol": 103.26}, "its_gain_of_electrons_with_the_hole_in_r²SCAN": 0.02}, {"atom": "Si157", "place": "3.3 Å into the amorphous SiO₂ from the electrode's outer plane at interface 1", "bonds_angstrom": {"O166": 1.599, "O138": 1.615, "O155": 1.637, "O122": 1.647}, "bader_charge": 3.35, "parts_of_PBEsol's_shift_eV": {"initial_state": -0.02, "final_state": -0.21}, "Si 2p binding energy from the Fermi level, eV": {"r²SCAN": 103.1, "LAK": 103.27, "PBEsol": 102.9}, "its_gain_of_electrons_with_the_hole_in_r²SCAN": 0.04}, {"atom": "Si88", "place": "4.6 Å into the amorphous SiO₂ from the electrode's outer plane at interface 2", "bonds_angstrom": {"O105": 1.6, "O94": 1.604, "O102": 1.607, "O171": 1.619}, "bader_charge": 3.37, "Si 2p shift, eV": {"r²SCAN": 0.09, "LAK": 0.08, "PBEsol": 0.1}, "parts_of_PBEsol's_shift_eV": {"initial_state": -0.15, "final_state": 0.25}, "Si 2p binding energy from the Fermi level, eV": {"r²SCAN": 103.43, "LAK": 103.59, "PBEsol": 103.23}, "its_gain_of_electrons_with_the_hole_in_r²SCAN": 0.01}, {"atom": "Si148", "place": "2.2 Å into the amorphous SiO₂ from the electrode's outer plane at interface 2", "bonds_angstrom": {"O188": 1.661, "O123": 1.673, "O193": 1.776, "W13": 2.562}, "bader_charge": 2.06, "Si 2p shift, eV": {"r²SCAN": -2.07, "LAK": -2.15, "PBEsol": -1.86}, "parts_of_PBEsol's_shift_eV": {"initial_state": -0.75, "final_state": -1.11}, "Si 2p binding energy from the Fermi level, eV": {"r²SCAN": 101.27, "LAK": 101.36, "PBEsol": 101.27}, "its_gain_of_electrons_with_the_hole_in_r²SCAN": 0.02}, {"atom": "Si194", "place": "1.9 Å into the amorphous SiO₂ from the electrode's outer plane at interface 2", "bonds_angstrom": {"O105": 1.623, "O210": 1.757, "W10": 2.362, "W5": 2.849}, "bader_charge": 1.35, "Si 2p shift, eV": {"r²SCAN": -2.58, "LAK": -2.69, "PBEsol": -2.31}, "parts_of_PBEsol's_shift_eV": {"initial_state": -0.76, "final_state": -1.55}, "Si 2p binding energy from the Fermi level, eV": {"r²SCAN": 100.76, "LAK": 100.82, "PBEsol": 100.82}, "its_gain_of_electrons_with_the_hole_in_r²SCAN": 0.02}], "agreement_of_the_functionals_on_those_shifts": {"margin": 0.1, "all methods": {"on_each_atom's_sign": {"agree": 6, "disagree": 0, "too_close_to_tell": 1}, "on_each_pair's_order": {"agree": 20, "disagree": 0, "too_close_to_tell": 1}}, "LAK against r²SCAN": {"on_each_atom's_sign": {"agree": 6, "disagree": 0, "too_close_to_tell": 1}, "on_each_pair's_order": {"agree": 20, "disagree": 0, "too_close_to_tell": 1}, "mean_difference": -0.0414, "mean_absolute_difference_as_percent_of_the_mean_size": 3.4, "mean_absolute_difference_in_changes_between_atoms_as_percent_of_their_mean_size": 3.7}, "PBEsol against r²SCAN": {"on_each_atom's_sign": {"agree": 6, "disagree": 0, "too_close_to_tell": 1}, "on_each_pair's_order": {"agree": 20, "disagree": 0, "too_close_to_tell": 1}, "mean_absolute_difference_as_percent_of_the_mean_size": 9.7, "mean_absolute_difference_in_changes_between_atoms_as_percent_of_their_mean_size": 9.4}}, "PBEsol's initial-state shifts of all the Si atoms, with no hole": [{"layer": "amorphous SiO₂", "bonded_to": "four O", "atoms": 37, "mean_eV": 0.02, "range_eV": [-0.22, 0.29]}, {"layer": "amorphous SiO₂", "bonded_to": "three O and one Si", "atoms": 1, "mean_eV": -0.19}, {"layer": "amorphous SiO₂", "bonded_to": "three O and one W", "atoms": 1, "mean_eV": -0.75}, {"layer": "amorphous SiO₂", "bonded_to": "two O, two W and one Si", "atoms": 1, "mean_eV": -0.69}, {"layer": "amorphous SiO₂", "bonded_to": "two O and two W", "atoms": 2, "mean_eV": -0.88, "range_eV": [-1.0, -0.76]}], "median minutes for one hole on 32 CPUs, with each functional starting from the last one's orbitals": {"PBEsol": 16.1, "r²SCAN": 5.7, "LAK": 7.4}, "run_times": ["single points of the ground state in VASP, in PBEsol, then r²SCAN, then LAK (210 atoms): 1,596 s on 32 vCPUs (Intel Xeon).", "single points with a core hole in VASP, in PBEsol, then r²SCAN, then LAK, 7 runs (210 atoms): 918 to 2,957 s each on 32 vCPUs (AMD EPYC, Intel Xeon)."]}